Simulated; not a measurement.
{"formula": "SrNbF6", "space_group": "R-3m", "property": "magnetic ground state among collinear orders", "method": {"name": "r²SCAN", "program": "dft", "known_error": "On insulators without a U in our tests, it told rightly whether a magnet has a net moment or is an antiferromagnet in 124 of 135, missed measured ordered moments by 0.4 μB on average, and gave an order to 9 of 22 that really have none. Its competing phases and elements may have used any of our builds. Put on one zero, their energies agreed within 0.13 meV per atom in nine of ten, but about one magnetic run in fifty ended in another state."}, "notes": ["The moments are spins alone, and a site's is that within a sphere whose radius is about 0.4 of its atom's shortest bond. That holds only a third to three quarters of a 4d or 5d ion's spin."], "caution": "Some of these results are doubtful; see the notes after them.", "values": {"magnetic_order": "ferromagnetic", "kind_of_order_is_decided_in_this_method": false, "net_moment_μB_per_formula_unit": 1.0, "magnetisation_T": 0.069, "site_moments_μB": {"Nb": 0.49}, "list_of_orders_from_another_structure_or_filling": [{"order": "parallel spins", "energy_meV_per_magnetic_atom": 0}, {"order": "spins opposed in 1/3 of the Nb–Nb pairs at 6.09 Å", "energy_meV_per_magnetic_atom": 0.1}, {"order": "spins opposed in 2/3 of the Nb–Nb pairs at 6.09 Å", "energy_meV_per_magnetic_atom": 0.1}, {"order": "spins opposed in all of the Nb–Nb pairs at 6.09 Å", "energy_meV_per_magnetic_atom": 0.1}]}, "structure": {"cell": {"a": 6.337, "c": 14.621}, "sites": [["Sr", "3a", 0, 0, 0], ["Nb", "3b", 0, 0, 0.5], ["F", "18h", 0.1524, 0.8476, 0.5728]], "relaxed_in": "r²SCAN", "starting_structure": "a calculated one from the Open Quantum Materials Database"}, "ground_state": {"method": "r²SCAN", "program": "dft", "energy_above_hull_meV_per_atom": 62}, "notes_on_the_results": {"notes": ["By their coarse meshes of k-points, the list's energies can be several meV off.", "The runs in the list of orders had another structure, spin state or filling of the orbitals than the ground state, so their energies don't measure the coupling of its spins.", "The lowest orders that were compared lie within 1 meV per magnetic atom of each other, so in this method the crystal would order only below about 10 K, if at all, unless other pairs of spins couple more strongly.", "The crystal's relaxation began in space group Fm-3m with 8 atoms in the primitive cell, and didn't keep that symmetry.", "The magnetic order is undecided, since the lowest states are too close to rank with confidence. One of them has opposed spins and no net moment, and the values are for another.", "This is the lowest state found from 13 collinear starts. The list's distances and energies, per Nb, are from rougher runs with fewer k-points, on one structure close to the final one. With the two compared states relaxed and with the full k-points, the best other state lies 0.1 meV per Nb higher. The gap depends on the order: in r²SCAN and on the same k-points, another state, with opposed spins and no net moment, has a gap that is 0.07 eV wider.", "The starting structure's symmetry leaves electrons in a partly filled degenerate level, so strains that split it were tried too, and led to this state.", "Parallel spins gain 246 meV per Nb on leaving the crystal's symmetry, under which the electrons share a degenerate level's orbitals equally. That comes from filling some of those orbitals rather than others, together with the distortion, and mostly from the filling if the atoms hardly move.", "Without a U, the gap in r²SCAN of a compound with moments on an open d shell can be several times too narrow."]}}